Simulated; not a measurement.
{"formula": "ZnPtO3", "space_group": "R-3", "property": "refractive index and optical absorption", "method": {"name": "r²SCAN by independent particles, moved to HSE06's gap, without excitons, local fields, phonons or spin–orbit coupling", "program": "dft", "known_error": "In our tests on 54 crystals with direct gaps over 1.2 eV, it missed the refractive index measured below the gap by 3% on average, while Abbe numbers were about a quarter too high, and absorption near the edge was often only half the measured."}, "notes": ["If p, d or f levels of Pt form a band edge, spin–orbit coupling mixes them, which can brighten a weak or forbidden transition, though not one that parity forbids.", "If this gap lies between the filled and the empty d levels of Pt, excitations within that shell can absorb light far below it.", "The onsets share the error of HSE06's gap. We have no test on such crystals, and in our tests on nine compounds of Pd, Pt or Ir without moments, none an oxide, fluoride or chloride, HSE06 missed the measured gap by 0.3 eV on average, either way.", "Coordinates of k are in the reciprocal axes of the conventional cell.", "The remaining notes are on the crystal's structure and ground state.", "The gap of an oxide of Zn, Cd, In or tetravalent Sn in r²SCAN is often half the real one."], "values": {"refractive_index_at_long_wavelengths": 2.46, "electronic_permittivity": 6.07, "refractive_index_at_589_nm": 2.59, "refractive_index_at_589_nm_by_polarisation": {"across c": 2.62, "along c": 2.51}, "birefringence_at_long_wavelengths": 0.108, "birefringence_at_589_nm": 0.112, "abbe_number": 15, "onset_of_direct_absorption_at_1_per_μm_eV": 3.5, "onset_above_band_gap_eV": 0.19, "onset_of_direct_absorption_at_10_per_μm_eV": 3.73, "direct_absorption_at_589_nm_per_μm": 0, "efficiency_of_an_ideal_solar_cell_0.5_μm_thick_by_direct_absorption_percent": 1.2}, "structure": {"cell": {"a": 5.228, "c": 13.752}, "sites": [["Zn", "6c", 0, 0, 0.1297], ["Pt", "6c", 0, 0, 0.3409], ["O", "18f", 0.0128, 0.3125, 0.2524]], "relaxed_in": "r²SCAN", "starting_structure": "a calculated one from the Alexandria database"}, "ground_state": {"method": "r²SCAN", "program": "dft", "energy_above_hull_meV_per_atom": 40, "magnetic_order": "none"}, "notes_on_the_results": {"notes": ["Every transition is moved up by 1.31 eV, which makes the least direct gap 3.46 eV, as in HSE06. The band gap in HSE06 is 3.31 eV, and without phonons nothing is absorbed between the two.", "The transition across r²SCAN's least direct gap, at a point near k = (0.11, 0.43, 0.89), is weak: its Kane energy 2|p|²/m is 0.05 eV, as a mean over polarisations (0.04 across c and 0.06 along c). The first transition at that point whose mean Kane energy is 1 eV or more lies 1.90 eV higher.", "The polarisations' onsets lie close together: their spread, from where one reaches 1 per μm to where all do, is 0.01 eV.", "Up to 10 eV, the mean ε₂, smoothed, has peaks of 6.0 at 4.9 eV and 9.7 at 6.5 eV."]}, "run_times": {"this_property": ["HSE06 single point with band energies (10 atoms, 98 k-points, bands at 5 k-points): 10 s on 16 vCPUs (AMD EPYC).", "r²SCAN single point with independent-particle optics, 2 runs (10 atoms, 162 k-points): 9 s (1 k-point for the optics, 24 empty bands) and 3.0 min (37 empty bands) on 4 vCPUs (AMD EPYC).", "Together these used 15 vCPU-minutes."]}}